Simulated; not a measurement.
{"formula": "V12CrGa3", "space_group": "Pmmm", "property": "Bader charges", "method": {"name": "r²SCAN, with Bader's analysis of the density", "program": "our DFT code", "known_error": "In our tests on over 100 crystals, our DFT code's and VASP's mean charges of an element differed by 0.01 e in the median, and by about 0.3 e at most, in perchlorates, where our DFT code's match a calculation with all the electrons."}, "notes": ["Sites are numbered by element in the order of the structure's list, and are given only where an element's atoms differ by 0.05 e or more.", "A Bader charge is not an oxidation state: in a salt it's usually smaller, and in an alloy it also counts how the atoms share the space.", "Our own script averages the atoms' charges, and gives any maximum of the density on a bond between two like atoms of a non-metal or metalloid to those atoms.", "Electrons between the atoms, as in an electride, count as an atom's unless the density has a maximum there.", "The remaining notes are on the crystal's structure and ground state.", "r²SCAN puts the magnetic metals Cr, Fe and Co too low in energy beside many of their compounds, so one that has been made can seem unstable, most of all where that element is among its competing phases.", "r²SCAN can give a metal moments that are too large, or that the real one lacks, and can choose the wrong order."], "values": {"mean_charges_e": {"V": 0.36, "Cr": -0.78, "Ga": -1.18}, "charges_of_unlike_sites_e": {"V1": 0.34, "V2": 0.4, "V3": 0.35, "V4": 0.36, "V5": 0.36}, "mean_basin_volumes_Å3": {"V": 12.2, "Cr": 15.3, "Ga": 17.2}}, "structure": {"cell": {"a": 4.748, "b": 4.757, "c": 9.464}, "sites": [["V", "2i", 0.257, 0, 0], ["V", "2j", 0.2524, 0, 0.5], ["V", "2r", 0, 0.5, 0.1218], ["V", "2r", 0, 0.5, 0.3761], ["V", "4v", 0.5, 0.256, 0.2457], ["Cr", "1f", 0.5, 0.5, 0], ["Ga", "1h", 0.5, 0.5, 0.5], ["Ga", "2q", 0, 0, 0.2498]], "relaxed_in": "r²SCAN", "starting_structure": "a calculated one from the Alexandria database"}, "ground_state": {"method": "r²SCAN", "program": "our DFT code", "energy_above_hull_meV_per_atom": 30, "magnetic_order": "ferrimagnetic"}, "run_times": {"this_property": ["Our DFT code, r²SCAN single point with Bader charges (16 atoms, 448 k-points, spin-polarised): 2.8 min on 16 vCPUs (Intel Xeon)."]}}